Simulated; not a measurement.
{"formula": "Na2ZnGeBr6", "space_group": "R3", "property": "band gap", "method": {"name": "HSE06, without phonons or spin–orbit coupling, but for the values that name the coupling", "program": "dft"}, "notes": ["Coordinates of k are in the reciprocal axes of the conventional cell."], "structure": {"cell": {"a": 7.046, "c": 20.543}, "sites": [["Na", "3a", 0, 0, 0], ["Na", "3a", 0, 0, 0.4896], ["Zn", "3a", 0, 0, 0.2459], ["Ge", "3a", 0, 0, 0.7998], ["Br", "9b", -0.0003, 0.3397, 0.9121], ["Br", "9b", 0.0252, 0.6817, 0.4061]], "relaxed_in": "r²SCAN+rVV10", "starting_structure": "a calculated one from the Alexandria database"}, "values": {"band_gap_eV": 4.13, "gap_type": "indirect", "valence_top_at": "zone-boundary point k = (0, 0.5, 1)", "conduction_bottom_at": "zone-boundary point k = (0, 0, 1.5)", "least_direct_gap_eV": 4.21, "least_direct_gap_at": "zone-boundary point k = (0, 0, 1.5)", "band_gap_with_spin_orbit_eV": 4.11}, "ground_state": {"method": "r²SCAN+rVV10", "program": "dft", "energy_above_hull_meV_per_atom": 43, "band_gap_eV": 3.56, "magnetic_order": "none"}, "notes_on_the_results": {"notes": ["The gap with spin–orbit coupling is HSE06's, less the 0.02 eV that the coupling takes from the gap in r²SCAN on this structure."], "on_the_method": {"known_error": "In our tests on ten ionic halides to which it gave 4 to 6 eV, HSE06 was 1.1 to 2.6 eV narrower than the measured band gap."}}, "run_times": {"this_property": ["HSE06 single point with band energies (10 atoms, 25 k-points, bands at 3 k-points): 16 s on 16 vCPUs (AMD EPYC).", "r²SCAN single point, 2 runs (10 atoms): 12 s (50 k-points) and 23 s (162 k-points) on 4 vCPUs (Intel Xeon).", "r²SCAN single point with band energies, 2 runs (10 atoms, 50 k-points): 17 s (bands at 16 k-points) and 26 s (bands at 37 k-points) on 4 vCPUs (Intel Xeon).", "r²SCAN+SOC single point with band energies (10 atoms, 50 k-points, with a search for the band edges over many further k-points): 33 s on 16 vCPUs (Intel Xeon).", "Together these used 18 vCPU-minutes.", "Of these, the runs added for a study of the band edges with spin–orbit coupling (methods run: r²SCAN, r²SCAN+SOC) used 14 vCPU-minutes.", "A calculation may also rest on runs that weren't added for it."]}}